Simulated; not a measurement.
{"title": "Si₃H₈(g) + H* → Si₂H₅* + SiH₄(g), at a surface Si atom on H-covered Si(110)", "sort": "exchange with a surface group", "process": "epitaxy on Si from the vapour, or its doping, pretreatment or contamination", "equation": "Si₃H₈(g) + H* → Si₂H₅* + SiH₄(g)", "surface": "H-covered Si(110): unreconstructed. Each dangling bond bears H. The site is a surface Si atom. In the equation, * marks a group on the surface.", "molecules": ["trisilane"], "series": [{"series": "exchange with a surface group, as the reaction changes (crystal: Si; face: (110); cover of the other sites: H; at a surface Si atom)", "what_changes": "the reaction", "here": "Si₃H₈(g) + H* → Si₂H₅* + SiH₄(g)"}, {"series": "exchange with a surface group, as the face changes (reaction: Si₃H₈(g) + H* → Si₂H₅* + SiH₄(g); crystal: Si; cover of the other sites: H)", "what_changes": "the face", "here": "(110), at a surface Si atom"}, {"series": "exchange with a surface group, as the crystal changes (reaction: Si₃H₈(g) + H* → Si₂H₅* + SiH₄(g); face: (110); cover of the other sites: H)", "what_changes": "the crystal", "here": "Si, at a surface Si atom"}], "method": {"slab": "The slab has 5 atomic layers, and was built at the bulk's r²SCAN+rVV10 lattice constants. Its lowest layer is held, as is the underside's ending of H. The top's reconstruction and cover were chosen, and weren't tested against others. For this record DFT relaxed all but the 24 held atoms of the slab's 84 (Si₆₀H₂₄), in a periodic cell of 11.53 by 10.87 Å at 90° (1.25 nm²) that is 27.5 Å high.", "dft": "Plane-wave PAW DFT in our DFT code, with a cutoff of 510 eV (around which the plane waves fade out), a 2×2 mesh of k-points shifted from Γ by 0.5 and 0.5 of a step, Gaussian smearing of 0.02 eV and a dipole correction. Each gas is one molecule in a box, at the same cutoff. Structures were converged on r²SCAN+rVV10's own forces, to 0.03 eV/Å unless a doubt says otherwise, by our optimiser, in which a learned potential only chooses the next point. Each energy is then a single point with a search for lower electronic states, magnetic ones included. The values in HSE06-D3(BJ), rev-vdW-DF2, RPBE and ωB97M-V are such single points on r²SCAN+rVV10's structures, and not those methods' own minima or saddles. RPBE has no dispersion term, so can put a state that dispersion binds, as it does a large adsorbed molecule, far too high.", "search": "Paths were searched with the potential PET-MAD (PET-MAD-S 1.6, learned from r²SCAN without spin), with D3(BJ) added. From 2 choices of reacting atoms it relaxed 112 poses with the bonds half made, tried to climb from 16 of them to saddles, and drove the bonds from 10 other starts, and found 10 paths, repeats included. The choices were of these sorts: the two bonds swap partners; the molecule's Si atom gives one of its own H atoms to the leaving group, and takes the surface's. 3 of the lowest paths were then tried in DFT. The record gives one that runs downhill from the gas if there is one, and otherwise the lowest, preferring those without side reactions. Each saddle has a negative curvature in DFT, and was followed down on both sides. A lower path, or another reaction altogether, may exist. Any barrier between the gas and the path's start wasn't searched for in DFT.", "clusters": "A value “on a cluster” is the slab's in ωB97M-V, plus the named method's less ωB97M-V's on H18Si7, which is cut from each structure around the reacting atoms, with H on its 7 cut bonds. A gas is its own cluster. Those runs are our DFT code's, all-electron and scalar-relativistic, with the functionals in x2c-TZVPPall with added diffuse functions, and with no counterpoise correction. CCSD(T) is on restricted Hartree–Fock orbitals, with a frozen core and frozen natural orbitals, in x2c-TZVPPall, and MP2 adds the step to x2c-QZVPPall with diffuse functions, without extrapolating. Whatever the cluster leaves out, such as most of a molecule's binding by dispersion, stays the hybrid's. As a test of the cut, the change from r²SCAN+rVV10 to ωB97M-V in the barrier differs by 0.00 eV between cluster and slab, or 0% of that value.", "zero_point_terms": "They are harmonic, from the vibrations of 18 atoms at and around the reacting bonds, with all the others held. Each is for r²SCAN+rVV10's own states, and needn't suit a method whose value is between others.", "warnings": "The optimiser's points go through the program's interface for dynamics, which can warn of a trajectory's energy whenever the search jumps to an unrelated structure. A real change of electronic state at a given structure shows against its single point, and is then listed as a doubt."}, "known_errors": ["This sort of step hasn't been checked against measurements. Where 17 of our saddles' energies from the gas were set against experiments, mostly for small molecules on silicon and metals, r²SCAN+rVV10 was off by 0.38 eV on average (70% of their mean size), and too low in 16. On the same structures the error was 0.30 eV (55%) in rev-vdW-DF2, 0.28 eV (51%) in RPBE.", "In 94 random steps of this kind, a second search with two to four times the tries found a path more than 0.1 eV lower, or one with no barrier, in 6, where barriers averaged 1.0 eV. Six slower ones hadn't ended, and neither search can find a mechanism that wasn't among its routes.", "On our structures, mostly of non-metals, VASP's single points repeated 133 of r²SCAN+rVV10's barriers to 0.008 eV on average (1% of their mean size), and 159 reaction energies to 0.012 eV (1%). A finer k-mesh moved such values by under 0.01 eV on average (under 1%), and by 0.17 eV at most.", "Energies are electronic ones, extrapolated to no smearing, with no zero-point, thermal or entropy terms and no spin–orbit coupling. They hold for this slab and coverage, and the slab's size wasn't varied for this case."], "reacting_bonds": {"site_and_mechanism": "the molecule's Si atom gives one of its own H atoms to the leaving group, and takes the surface's", "bonds_to_form": ["Si85–Si5", "Si85–H83", "H94–Si86"], "bonds_to_break": ["Si85–Si86", "Si85–H94", "Si5–H83"]}, "outcome": "One saddle was found on the path.", "values": [{"quantity": "barrier", "definition": "The energy of the saddle less that of the path's start.", "eV": {"r²SCAN+rVV10": 1.79, "CCSD(T) on a cluster": 1.84, "HSE06-D3(BJ)": 1.73, "rev-vdW-DF2": 1.65, "RPBE": 1.74, "ωB97M-V": 1.73}, "agreement": "The slab's 4 methods with dispersion span 0.14 eV, or 8% of r²SCAN+rVV10's value.", "zero_point_term_to_add_eV": {"r²SCAN+rVV10": -0.03}}, {"quantity": "saddle's energy from the gas", "definition": "The energy of the saddle less that of the reactants apart. It's negative where the saddle lies below the gas's level.", "eV": {"r²SCAN+rVV10": 1.48, "CCSD(T) on a cluster": 1.44, "HSE06-D3(BJ)": 1.25, "rev-vdW-DF2": 1.3, "RPBE": 1.95, "ωB97M-V": 1.31}, "agreement": "The slab's 4 methods with dispersion agree on the sign, and span 0.23 eV, or 16% of r²SCAN+rVV10's value. RPBE, without dispersion, has the same sign as r²SCAN+rVV10.", "zero_point_term_to_add_eV": {"r²SCAN+rVV10": -0.01}}, {"quantity": "reverse barrier", "definition": "The energy of the saddle less that of the path's end.", "eV": {"r²SCAN+rVV10": 1.84, "CCSD(T) on a cluster": 1.93, "HSE06-D3(BJ)": 1.84, "rev-vdW-DF2": 1.72, "RPBE": 1.65, "ωB97M-V": 1.8}, "agreement": "The slab's 4 methods with dispersion span 0.12 eV, or 7% of r²SCAN+rVV10's value.", "zero_point_term_to_add_eV": {"r²SCAN+rVV10": -0.03}}, {"quantity": "largest rise", "definition": "Each method's own largest rise from one state to a later one, between the reactants and the products, among the states that it calculated. In r²SCAN+rVV10 it's from the path's start to the saddle.", "eV": {"r²SCAN+rVV10": 1.79, "CCSD(T) on a cluster": 1.84, "HSE06-D3(BJ)": 1.73, "rev-vdW-DF2": 1.65, "RPBE": 1.95, "ωB97M-V": 1.73}, "agreement": "The slab's 4 methods with dispersion span 0.14 eV, or 8% of r²SCAN+rVV10's value.", "zero_point_term_to_add_eV": {"r²SCAN+rVV10": -0.03}}, {"quantity": "adsorption energy", "definition": "The energy of the path's start less that of the reactants apart. It's negative where the gas binds, before it reacts. Only places near the reacting sites were searched.", "eV": {"r²SCAN+rVV10": -0.31, "CCSD(T) on a cluster": -0.41, "HSE06-D3(BJ)": -0.49, "rev-vdW-DF2": -0.35, "RPBE": 0.21, "ωB97M-V": -0.42}, "agreement": "The slab's 4 methods with dispersion agree on the sign, and span 0.18 eV, or 58% of r²SCAN+rVV10's value. RPBE, without dispersion, has the opposite sign to r²SCAN+rVV10.", "zero_point_term_to_add_eV": {"r²SCAN+rVV10": 0.03}}, {"quantity": "reaction energy", "definition": "The energy of the products apart less that of the reactants apart. It's negative where the step releases energy. The surface after was relaxed from this path's end, and may not be in its lowest form.", "eV": {"r²SCAN+rVV10": -0.21, "CCSD(T) on a cluster": -0.31, "HSE06-D3(BJ)": -0.36, "rev-vdW-DF2": -0.25, "RPBE": 0.22, "ωB97M-V": -0.3}, "agreement": "The slab's 4 methods with dispersion agree on the sign, and span 0.15 eV, or 71% of r²SCAN+rVV10's value. RPBE, without dispersion, has the opposite sign to r²SCAN+rVV10.", "zero_point_term_to_add_eV": {"r²SCAN+rVV10": 0.0}}, {"quantity": "reaction energy to the lowest product found", "definition": "The same equation's energy, to the lowest product of a separate search over sites and conformers, which a learned potential proposed and DFT relaxed. No path to that product was calculated. This case's series take this value. In it Si5 is bonded to Si2, Si3, Si85 and Si17; H83 is bonded to Si85; Si85 is bonded to H83, H95, Si90 and Si5.", "eV": {"r²SCAN+rVV10": -0.29, "HSE06-D3(BJ)": -0.44, "rev-vdW-DF2": -0.32, "RPBE": 0.13, "ωB97M-V": -0.38}, "agreement": "The slab's 4 methods with dispersion agree on the sign, and span 0.15 eV, or 52% of r²SCAN+rVV10's value. RPBE, without dispersion, has the opposite sign to r²SCAN+rVV10."}, {"quantity": "reaction energy before anything leaves", "definition": "The energy of the path's end less that of the reactants apart.", "eV": {"r²SCAN+rVV10": -0.37, "CCSD(T) on a cluster": -0.5, "HSE06-D3(BJ)": -0.59, "rev-vdW-DF2": -0.41, "RPBE": 0.3, "ωB97M-V": -0.5}, "agreement": "The slab's 4 methods with dispersion agree on the sign, and span 0.22 eV, or 59% of r²SCAN+rVV10's value. RPBE, without dispersion, has the opposite sign to r²SCAN+rVV10.", "zero_point_term_to_add_eV": {"r²SCAN+rVV10": 0.03}}, {"quantity": "desorption energy of what leaves", "definition": "The energy of the products apart less that of the path's end. It includes the surface's relaxation afterwards, and no barrier to it was searched for.", "eV": {"r²SCAN+rVV10": 0.15, "CCSD(T) on a cluster": 0.19, "HSE06-D3(BJ)": 0.23, "rev-vdW-DF2": 0.17, "RPBE": -0.08, "ωB97M-V": 0.2}, "agreement": "The slab's 4 methods with dispersion agree on the sign, and span 0.08 eV, or 53% of r²SCAN+rVV10's value. RPBE, without dispersion, has the opposite sign to r²SCAN+rVV10.", "zero_point_term_to_add_eV": {"r²SCAN+rVV10": -0.03}}], "rate_constants": {"about": "log₁₀ of rates in s⁻¹ over one saddle at one site, by harmonic transition-state theory. Each takes its method's energies, and r²SCAN+rVV10's quantum vibrations of the atoms that the zero-point terms cover, with those under 50 cm⁻¹ raised to that. The spread is that of the methods with dispersion. It isn't the whole error, since tunnelling, other paths, anharmonic motion and the other atoms' entropy are left out. None is given where a barrier is too low for the theory, or from a molecule that the method binds by under 3kT. They haven't been checked against measurements, and aren't rates of growth or etching.", "tables": [{"of": "From the gas over the saddle. It's for a free site and an ideal gas at 1 Torr, and holds while adsorbed molecules mostly desorb again. None is given where they would mostly fill the site.", "rates": [{"celsius": 400, "log10_per_second": {"r²SCAN+rVV10": -10.1, "CCSD(T) on a cluster": -9.8, "HSE06-D3(BJ)": -8.4, "rev-vdW-DF2": -8.8, "RPBE": -13.7, "ωB97M-V": -8.8}, "spread_in_decades": 1.7}, {"celsius": 600, "log10_per_second": {"r²SCAN+rVV10": -7.4, "CCSD(T) on a cluster": -7.2, "HSE06-D3(BJ)": -6.1, "rev-vdW-DF2": -6.4, "RPBE": -10.1, "ωB97M-V": -6.4}, "spread_in_decades": 1.3}, {"celsius": 800, "log10_per_second": {"r²SCAN+rVV10": -5.7, "CCSD(T) on a cluster": -5.5, "HSE06-D3(BJ)": -4.6, "rev-vdW-DF2": -4.8, "RPBE": -7.9, "ωB97M-V": -4.9}, "spread_in_decades": 1.1}, {"celsius": 1000, "log10_per_second": {"r²SCAN+rVV10": -4.4, "CCSD(T) on a cluster": -4.3, "HSE06-D3(BJ)": -3.5, "rev-vdW-DF2": -3.8, "RPBE": -6.3, "ωB97M-V": -3.8}, "spread_in_decades": 0.9}]}, {"of": "From the path's start over the saddle. The molecule can desorb instead, so this doesn't rank gases by how readily they react.", "rates": [{"celsius": 400, "log10_per_second": {"r²SCAN+rVV10": -0.8, "CCSD(T) on a cluster": -1.2, "HSE06-D3(BJ)": -0.4, "rev-vdW-DF2": 0.2, "RPBE": null, "ωB97M-V": -0.4}, "spread_in_decades": 1.4}, {"celsius": 600, "log10_per_second": {"r²SCAN+rVV10": 2.2, "CCSD(T) on a cluster": 1.9, "HSE06-D3(BJ)": 2.5, "rev-vdW-DF2": 3.0, "RPBE": null, "ωB97M-V": 2.5}, "spread_in_decades": 1.1}, {"celsius": 800, "log10_per_second": {"r²SCAN+rVV10": 4.1, "CCSD(T) on a cluster": 3.8, "HSE06-D3(BJ)": 4.3, "rev-vdW-DF2": 4.7, "RPBE": null, "ωB97M-V": 4.4}, "spread_in_decades": 0.9}, {"celsius": 1000, "log10_per_second": {"r²SCAN+rVV10": null, "CCSD(T) on a cluster": 5.2, "HSE06-D3(BJ)": 5.6, "rev-vdW-DF2": null, "RPBE": null, "ωB97M-V": 5.6}}]}, {"of": "Backwards from the path's end over the saddle. The molecule can desorb instead, so this doesn't rank gases by how readily they react.", "rates": [{"celsius": 400, "log10_per_second": {"r²SCAN+rVV10": null, "CCSD(T) on a cluster": null, "HSE06-D3(BJ)": -1.9, "rev-vdW-DF2": null, "RPBE": null, "ωB97M-V": null}}]}]}, "states": {"about": "All of these are r²SCAN+rVV10's, unless a key names another method. An atom's number is its place in the cell, and a bonded neighbour is any atom within about 1.3 times the sum of the covalent radii, which at a saddle can be a mere contact. Energies count from the surface before the step, with any arriving gas far away. An imaginary wavenumber is from DFT's curvature along a direction that the optimiser's model gave, so its size is a lower limit. Stiff vibrations are the harmonic ones above 1300 cm⁻¹, of the atoms around the reacting bonds alone. Bader's charges are left out where their basins were doubtful, and on a slab with covalent bonds between like atoms, where their signs can mislead. Löwdin's are on another scale, and are too positive by the electrons that their orbitals miss, as their mean shows. A slab's gap and edges are those of the whole thin slab at its k-points, surface states and underside included, so they aren't the material's own. Those points omit Γ, so they can overstate even the slab's gap, and serve only to compare states. Where a molecule has no bound empty level, its LUMO is a state of its box. The dipole is the whole cell's, and is positive where its positive end is on top.", "in_order": [{"state": "the surface before the step", "is": "a minimum", "lengths_Å": {"Si5–H83": 1.5}, "stiff_vibrations_per_cm": [2146, 2147, 2152], "bonded_neighbours_Å": {"Si5": "H83 1.50, Si2 2.34, Si3 2.34, Si17 2.35", "H83": "Si5 1.50"}, "loewdin_charges_e": {"Si5": 0.14, "H83": -0.05, "mean of all atoms": 0.04}, "gap_eV": {"r²SCAN+rVV10": 2.07, "HSE06-D3(BJ)": 2.5}, "band_edges_from_the_vacuum_eV": {"r²SCAN+rVV10": {"highest_filled": -5.29, "lowest_empty": -3.23}, "HSE06-D3(BJ)": {"highest_filled": -5.52, "lowest_empty": -3.02}}, "dipole_e_Å": 0.0}, {"state": "the arriving gas", "is": "a molecule of Si₃H₈", "lengths_Å": {"H94–Si86": 3.16, "Si85–Si86": 2.34, "Si85–H94": 1.49}, "stiff_vibrations_per_cm": [2191, 2198, 2209, 2213, 2217, 2218, 2220, 2222], "bonded_neighbours_Å": {"Si85": "H95 1.49, H94 1.49, Si86 2.34, Si90 2.34", "Si86": "H87 1.48, H89 1.49, H88 1.49, Si85 2.34", "H94": "Si85 1.49"}, "loewdin_charges_e": {"Si85": 0.24, "Si86": 0.4, "H94": -0.06, "mean of all atoms": 0.05}, "homo_lumo_gap_eV": {"r²SCAN+rVV10": 6.35, "HSE06-D3(BJ)": 6.88}}, {"state": "the path's start", "is": "a minimum", "energy_eV": -0.31, "lengths_Å": {"Si85–Si5": 4.32, "Si85–H83": 3.67, "H94–Si86": 3.16, "Si85–Si86": 2.34, "Si85–H94": 1.49, "Si5–H83": 1.5}, "bonded_neighbours_Å": {"Si5": "H83 1.50, Si3 2.34, Si2 2.35, Si17 2.35", "H83": "Si5 1.50", "Si85": "H95 1.49, H94 1.49, Si90 2.34, Si86 2.34", "Si86": "H87 1.49, H89 1.49, H88 1.49, Si85 2.34", "H94": "Si85 1.49"}, "loewdin_charges_e": {"Si5": 0.14, "H83": -0.06, "Si85": 0.23, "Si86": 0.39, "H94": -0.05, "mean of all atoms": 0.04}, "gap_eV": {"r²SCAN+rVV10": 2.07, "HSE06-D3(BJ)": 2.5}, "dipole_e_Å": -0.02}, {"state": "the saddle", "is": "a saddle", "energy_eV": 1.48, "lengths_Å": {"Si85–Si5": 3.19, "Si85–H83": 2.15, "H94–Si86": 1.57, "Si85–Si86": 2.91, "Si85–H94": 1.75, "Si5–H83": 1.53}, "angles_deg": {"Si86–Si85–Si5": 136, "H94–Si85–Si5": 157, "H83–Si5–Si85": 36, "Si86–Si85–H83": 139, "H94–Si85–H83": 166, "Si5–H83–Si85": 119, "Si85–Si86–H94": 31, "Si85–H94–Si86": 122}, "imaginary_wavenumber_per_cm": 69, "bonded_neighbours_Å": {"Si5": "H83 1.53, Si2 2.34, Si3 2.34, Si17 2.35", "H83": "Si5 1.53", "Si85": "H95 1.52, H94 1.75, Si90 2.39, Si86 2.91", "Si86": "H88 1.48, H89 1.48, H87 1.48, H94 1.57, Si85 2.91", "H94": "Si86 1.57, Si85 1.75"}, "loewdin_charges_e": {"Si5": 0.18, "H83": -0.07, "Si85": 0.0, "Si86": 0.66, "H94": -0.07, "mean of all atoms": 0.04}, "gap_eV": {"r²SCAN+rVV10": 2.06, "HSE06-D3(BJ)": 2.49}, "dipole_e_Å": 0.09}, {"state": "the path's end", "is": "a minimum", "energy_eV": -0.37, "lengths_Å": {"Si85–Si5": 2.36, "Si85–H83": 1.49, "H94–Si86": 1.48, "Si85–Si86": 4.28, "Si85–H94": 3.8, "Si5–H83": 3.14}, "bonded_neighbours_Å": {"Si5": "Si3 2.35, Si2 2.35, Si85 2.36, Si17 2.36", "H83": "Si85 1.49", "Si85": "H83 1.49, H95 1.50, Si90 2.34, Si5 2.36", "Si86": "H88 1.48, H89 1.48, H87 1.48, H94 1.48", "H94": "Si86 1.48"}, "loewdin_charges_e": {"Si5": 0.01, "H83": -0.06, "Si85": 0.23, "Si86": 0.54, "H94": -0.1, "mean of all atoms": 0.04}, "gap_eV": {"r²SCAN+rVV10": 2.05, "HSE06-D3(BJ)": 2.49}, "dipole_e_Å": -0.04}, {"state": "the surface after the step", "is": "a minimum", "lengths_Å": {"Si85–Si5": 2.36, "Si85–H83": 1.49, "Si5–H83": 3.14}, "stiff_vibrations_per_cm": [2144, 2147, 2161, 2182, 2195, 2213, 2224], "bonded_neighbours_Å": {"Si5": "Si3 2.35, Si2 2.35, Si85 2.36, Si17 2.36", "H83": "Si85 1.49", "Si85": "H83 1.49, H95 1.49, Si90 2.34, Si5 2.36"}, "loewdin_charges_e": {"Si5": 0.01, "H83": -0.06, "Si85": 0.23, "mean of all atoms": 0.04}, "gap_eV": {"r²SCAN+rVV10": 2.05, "HSE06-D3(BJ)": 2.48}, "band_edges_from_the_vacuum_eV": {"r²SCAN+rVV10": {"highest_filled": -5.35, "lowest_empty": -3.3}, "HSE06-D3(BJ)": {"highest_filled": -5.59, "lowest_empty": -3.1}}, "dipole_e_Å": -0.04}, {"state": "the leaving gas", "is": "a molecule of SiH₄", "lengths_Å": {"H94–Si86": 1.48}, "stiff_vibrations_per_cm": [2237, 2242, 2243, 2244], "bonded_neighbours_Å": {"Si86": "H94 1.48, H87 1.48, H89 1.48, H88 1.48", "H94": "Si86 1.48"}, "loewdin_charges_e": {"Si86": 0.56, "H94": -0.08, "mean of all atoms": 0.05}, "homo_lumo_gap_eV": {"r²SCAN+rVV10": 8.81, "HSE06-D3(BJ)": 9.02}}]}, "structures": {"about": "Positions in Å of the reacting groups and the atoms that hold them, with the vacuum along +z. The slab is periodic in its plane, so two bonded atoms may be printed a cell apart. The minima and saddles are r²SCAN+rVV10's.", "the path's start": "Si2 3.85 1.37 14.87; Si3 7.70 1.36 14.87; Si5 5.77 2.70 14.88; Si17 5.77 4.07 12.97; H83 5.78 3.59 16.08; Si85 5.03 1.39 18.93; Si86 3.01 0.21 18.92; H87 2.43 0.24 20.29; H88 2.04 0.83 17.98; H89 3.22 -1.21 18.53; Si90 4.60 3.69 18.97; H91 5.86 4.49 18.89; H92 3.73 4.06 17.83; H93 3.90 4.04 20.23; H94 5.82 1.01 20.13; H95 5.84 1.05 17.73", "the saddle": "Si2 3.83 1.37 14.89; Si3 7.69 1.37 14.90; Si5 5.76 2.70 14.85; Si17 5.77 4.08 12.95; H83 5.73 3.65 16.04; Si85 6.59 3.04 17.91; Si86 5.71 1.94 20.45; H87 6.26 2.24 21.80; H88 4.35 2.51 20.33; H89 5.73 0.48 20.20; Si90 5.25 4.88 18.63; H91 5.65 6.11 17.90; H92 3.78 4.73 18.51; H93 5.54 5.14 20.07; H94 6.86 2.54 19.56; H95 5.47 2.01 17.85", "the path's end": "Si2 3.86 1.36 14.86; Si3 7.69 1.36 14.87; Si5 5.77 2.72 14.93; Si17 5.77 4.09 13.01; H83 4.09 3.72 17.39; Si85 5.53 3.44 17.17; Si86 8.55 1.28 19.29; H87 9.78 0.88 20.01; H88 7.75 2.19 20.15; H89 7.75 0.09 18.95; Si90 6.69 5.10 18.35; H91 6.25 6.47 17.96; H92 6.31 4.88 19.78; H93 8.16 4.99 18.23; H94 8.94 2.00 18.05; H95 5.82 2.16 17.89"}, "run_times": ["relaxations with the learned potential PET-MAD and D3(BJ) (84 atoms): 15 s on 8 vCPUs (Intel Xeon).", "search for the step's paths with the learned potential PET-MAD and D3(BJ) (95 atoms): 2,778 s on 16 vCPUs (AMD EPYC).", "r²SCAN+rVV10 relaxation in our DFT code, with the learned potential PET-MAD choosing the steps, 8 runs (84 to 95 atoms): 30 to 109 s each on 16 vCPUs (AMD EPYC, Intel Xeon).", "r²SCAN+rVV10 single point in our DFT code, with a search for lower electronic states, 11 runs (84 to 95 atoms): 46 to 131 s each on 16 vCPUs (AMD EPYC, AMD EPYC 9755, Intel Xeon).", "r²SCAN+rVV10 relaxation of a molecule in our DFT code, with the learned potential PET-MAD choosing the steps, 2 runs (5 to 11 atoms): 19 to 22 s each on 8 vCPUs (AMD EPYC).", "r²SCAN+rVV10 single point of a molecule in our DFT code, with a search for lower electronic states, 2 runs (5 to 11 atoms): 24 to 31 s each on 8 vCPUs (AMD EPYC).", "r²SCAN+rVV10 search for saddles and their ends in our DFT code, with the learned potential PET-MAD choosing the steps (95 atoms): 1,238 s on 16 vCPUs (AMD EPYC).", "search for the lowest product with the learned potential PET-MAD and D3(BJ) (95 atoms): 213 s on 16 vCPUs (AMD EPYC).", "rev-vdW-DF2 single point in our DFT code, with a search for lower electronic states, 2 runs (84 to 90 atoms): 33 to 87 s each on 16 vCPUs (AMD EPYC, AMD EPYC 9755).", "RPBE single point in our DFT code, with a search for lower electronic states, 2 runs (84 to 90 atoms): 25 to 60 s each on 16 vCPUs (AMD EPYC, Intel Xeon).", "HSE06-D3(BJ) single point in our DFT code, with a search for lower electronic states (90 atoms): 20 s on one H100.", "ωB97M-V single point in our DFT code, with a search for lower electronic states (90 atoms): 40 s on one H100.", "rev-vdW-DF2 single point of a molecule in our DFT code, with a search for lower electronic states, 2 runs (5 to 11 atoms): 11 to 13 s each on 8 vCPUs (AMD EPYC).", "RPBE single point of a molecule in our DFT code, with a search for lower electronic states, 2 runs (5 to 11 atoms): 7 to 8 s each on 8 vCPUs (AMD EPYC).", "HSE06-D3(BJ) single point of a molecule in our DFT code, with a search for lower electronic states, 2 runs (5 to 11 atoms): 14 to 28 s each on 8 vCPUs (AMD EPYC).", "ωB97M-V single point of a molecule in our DFT code, with a search for lower electronic states, 2 runs (5 to 11 atoms): 44 to 118 s each on 8 vCPUs (AMD EPYC, Intel Xeon).", "HSE06-D3(BJ) single point in our DFT code, with a search for lower electronic states (84 atoms): 15 s on one H200.", "ωB97M-V single point in our DFT code, with a search for lower electronic states (84 atoms): 38 s on one H200.", "rev-vdW-DF2 single points on 4 structures in our DFT code, with a search for lower electronic states (95 atoms): 278 s on 16 vCPUs (AMD EPYC).", "RPBE single points on 4 structures in our DFT code, with a search for lower electronic states (95 atoms): 178 s on 16 vCPUs (AMD EPYC).", "HSE06-D3(BJ) single points on 4 structures in our DFT code, with a search for lower electronic states (95 atoms): 50 s on one H200.", "ωB97M-V single points on 4 structures in our DFT code, with a search for lower electronic states (95 atoms): 152 s on one H100.", "r²SCAN+rVV10 force constants by finite differences in our DFT code, 5 runs (84 to 95 atoms): 230 to 1,390 s each on 16 vCPUs (AMD EPYC, Intel Xeon).", "r²SCAN+rVV10 force constants by finite differences in our DFT code, 2 runs (5 to 11 atoms): 57 to 328 s each on 8 vCPUs (AMD EPYC).", "single points of a molecule or a capped cluster in HSE06-D3(BJ), ωB97M-V, r²SCAN+rVV10, in a triple-zeta basis, in our DFT code, 7 runs (5 to 25 atoms): 4 to 19 s each on 8 vCPUs (AMD EPYC).", "CCSD(T) of a molecule or a capped cluster in a triple-zeta basis, with MP2 in a quadruple-zeta one, in our DFT code, 3 runs (5 to 14 atoms): 4 to 33 s each on 8 vCPUs (AMD EPYC).", "CCSD(T) of a molecule or a capped cluster in a triple-zeta basis, with MP2 in a quadruple-zeta one, in our DFT code, 4 runs (20 to 25 atoms): 66 to 195 s each on 16 vCPUs (AMD EPYC)."]}